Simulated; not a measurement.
{"formula": "WO(PO4)", "space_group": "C2/c", "property": "magnetic ordering temperature, exchange couplings and magnons", "method": {"name": "r²SCAN+U (U = 3 eV on W) fit to collinear orders' energies, with a classical Monte Carlo", "program": "The DFT code and UppASD 6.0.2", "known_error": "On oxides and fluorides with a U it was mostly too low, and came within a quarter of the measured ordering temperature for 7 of 9 in our first test but only 1 of 11 in a second, where it gave 0.1 to 2 times the measured one, and it was far too high for a ferromagnetic iodide."}, "notes": ["The couplings are from the energies of collinear orders, with the relaxed crystal held. 20 runs were made, in cells of up to 28 atoms. The k-meshes have 30 to 63 points.", "The magnons are from linear spin-wave theory without anisotropy.", "The Curie–Weiss temperature is much rougher than an ordering temperature, and can have the wrong sign where couplings compete.", "A coupling's neighbours are the number of such pairs that an atom of its first site has, on average.", "With the same couplings, quantum spins S would have mean-field and Curie–Weiss temperatures (S + 1)/S times as large as these classical ones.", "With a U the couplings and magnons may still be too strong. Classical spins order too low, which can hide that in the temperature.", "The values leave out spin–orbit coupling.", "The remaining notes are on the crystal's structure and ground state.", "The gap in r²SCAN+U may be too narrow, but a U on Mo or W can also open a gap in a crystal that is really a metal.", "The magnetic orders were compared without spin–orbit coupling, which is strong on W, and can change which is lowest.", "r²SCAN+U can choose the wrong magnetic order, or give one to a crystal that really has none.", "A U can give moments to a compound with one d electron that really has none, as it does the metal SrVO₃, and VO₂, whose ions really pair."], "caution": "Some of these results are doubtful; see the notes after them.", "structure": {"cell": {"a": 7.432, "b": 7.314, "c": 7.338, "beta": 120}, "sites": [["W", "4a", 0, 0, 0], ["P", "4e", 0, 0.3824, 0.25], ["O", "4e", 0, 0.9372, 0.25], ["O", "8f", 0.0069, 0.2605, 0.4236], ["O", "8f", 0.1898, 0.4921, 0.8417]], "relaxed_in": "r²SCAN+U (U = 3 eV on W)", "starting_structure": "a calculated one from the Materials Project"}, "values": {"neel_temperature_K": 37, "mean_field_temperature_K": 52, "curie_weiss_temperature_K": -11, "model_keeps_the_order": true, "magnon_bandwidth_meV": 38, "fastest_magnon_speed_km_per_s": 9.6, "slowest_magnon_speed_km_per_s": 6.9, "mean_spins_with_what_they_induce_μB": {"W": 1.0}, "chief_couplings": [{"pair": "W–W", "distance_Å": 3.67, "neighbours": 2, "spins": "parallel", "J_meV": 2.67}, {"pair": "W–W", "distance_Å": 5.2, "neighbours": 4, "spins": "opposed", "J_meV": -0.74}, {"pair": "W–W", "distance_Å": 5.21, "neighbours": 2, "spins": "opposed", "J_meV": -2.65}, {"pair": "W–W", "distance_Å": 5.21, "neighbours": 2, "spins": "opposed", "J_meV": 0.04}, {"pair": "W–W", "distance_Å": 6.44, "neighbours": 2, "spins": "parallel", "J_meV": -0.23}, {"pair": "W–W", "distance_Å": 7.34, "neighbours": 2, "spins": "parallel", "J_meV": 0.19}]}, "ground_state": {"method": "r²SCAN+U", "program": "dft", "energy_above_hull_meV_per_atom": 15, "magnetic_order": "antiferromagnetic"}, "notes_on_the_results": {"notes": ["They are fitted to E = −Σ J e·e over pairs of unit vectors, so a positive J favours parallel spins. There are 10 couplings, out to 7.4 Å, which take in those of longer bonds. Of the couplings, 4 are too small to tell from none, and taken as none. The fit has no separate term for one bond within that reach, at 7.37 Å, so its coupling is either missing or taken in by others. The fit misses the energies by 0.02 meV per spin, where those energies span 10 meV per spin.", "All of one atom's couplings add up to: W +13.4 meV. In such a sum each counts as positive where it favours this order. In the model, parallel spins lie 8.2 meV per spin above this order, with the structure held.", "In the model this order is stable against every small turn, so no spiral, canting or other order lies lower.", "The remaining notes are on the crystal's structure and ground state.", "The crystal's relaxation began in space group P-1 with 14 atoms in the primitive cell, and ended within 0.03 Å of the higher symmetry of space group C2/c.", "The crystal lies 15 meV per atom above another structure of this formula, one from the Materials Project in space group P2_12_12_1."]}, "run_times": {"this_property": ["r²SCAN+U single point, 18 runs (28 atoms, spin-polarised): from 9 s (36 k-points) to 23 s (30 k-points) on 16 vCPUs, summing to 4.5 min.", "r²SCAN+U single point, 2 runs (14 atoms, 63 k-points, spin-polarised): 16 to 25 s each on 4 vCPUs (Intel Xeon).", "UppASD, classical Heisenberg Monte Carlo temperature scan with the model's ground state and spin waves (4 spins and 28 couplings per cell, supercells of some thousands of spins): 20 s on 16 vCPUs (AMD EPYC).", "Together these used 80 vCPU-minutes."]}}